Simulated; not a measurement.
{"formula": "SrTe3O8", "space_group": "P4_2/m", "property": "relaxed structure and formation energy", "method": {"name": "r²SCAN", "program": "our DFT code", "known_error": "On oxides and halides in our tests, it missed measured formation enthalpies by 0.07 eV per atom and volumes by 1% on average. Its competing phases and elements may have used any of our builds. Put on one zero, their energies agreed within 0.13 meV per atom in nine of ten, but about one magnetic run in fifty ended in another state."}, "notes": ["A learned potential took the relaxation's first steps, and DFT finished it. No distortion of lower symmetry was looked for, except any that an order of spins or orbitals brings, so the crystal may be unstable against one.", "The values with spin–orbit coupling rest on a further run, with no atom moved. All the others leave it out. In our tests on six compounds, our DFT code and VASP differed by 0.01 eV per atom on average in the coupling's effect on the formation energy.", "The hull is built from a list of measured and predicted phases of these elements, in the same method. Most of those were relaxed by a learned potential and then loosely by DFT, which in a few left the potential's cell as it was.", "A label such as Te1 counts that element's sites, in the structure's order.", "The formation energy is relative to fcc Sr (ferromagnetic in r²SCAN, unlike the real metal; the moments lower that metal by about 8 meV per Sr atom), trigonal Te and O₂ molecules.", "The gap in r²SCAN is typically 20 to 30% too narrow, by our tests."], "structure": {"cell": {"a": 6.87, "c": 6.776}, "sites": [["Sr", "2e", 0, 0, 0.25], ["Te", "2c", 0, 0.5, 0], ["Te", "4j", 0.436, 0.2169, 0], ["O", "4j", 0.119, 0.2453, 0], ["O", "4j", 0.3231, 0.9541, 0], ["O", "8k", 0.1852, 0.5901, 0.1947]], "relaxed_in": "r²SCAN", "before_relaxation": {"source": "a measured one from the Crystallography Open Database", "space_group": "P4_2/m", "cell": {"a": 6.832, "c": 6.761}, "sites": [["Sr", "2e", 0, 0, 0.25], ["Te", "2c", 0, 0.5, 0], ["Te", "4j", 0.4357, 0.2174, 0], ["O", "4j", 0.1178, 0.2446, 0], ["O", "4j", 0.3233, 0.955, 0], ["O", "8k", 0.1876, 0.5902, 0.194]]}}, "values": {"formation_energy_eV_per_atom": -1.535, "energy_above_hull_meV_per_atom": 0, "cohesive_energy_eV_per_atom": 4.15, "band_gap_eV": 2.98, "gap_is_direct": false, "least_direct_gap_eV": 3.04, "density_g_per_cm3": 6.21, "volume_Å3_per_atom": 13.33, "magnetic_order": "none", "formation_energy_with_spin_orbit_eV_per_atom": -1.518, "band_gap_with_spin_orbit_eV": 2.95, "least_direct_gap_with_spin_orbit_eV": 3.0, "dimensions_of_bonding": 3, "is_polar": false, "nearest_neighbours_Å": {"Te–O": 1.93, "Sr–O": 2.53}, "neighbours": {"Sr": "12 O (4 at 2.53, 4 at 2.81 and 4 at 3.11 Å) [distorted SrO₁₂ cuboctahedron]", "Te1": "6 O at 1.93 Å [TeO₆ octahedron, angles 86 to 94°]", "Te2": "5 O at 1.96 to 2.19 Å", "O1": "2 Te at 1.93 and 2.19 Å (120° apart) and 2 Sr at 2.53 Å", "O2": "2 Te at 1.96 and 2.03 Å (102° apart) and 2 Sr at 2.81 Å", "O3": "2 Te at 1.93 and 2.09 Å (136° apart) and 1 Sr at 3.11 Å"}, "shortest_distances_of_other_pairs_Å": {"Sr–Sr": 3.39}, "lowest_mixture_of_other_formulas": [{"formula": "TeO2", "space_group": "P4_32_12", "share_of_atoms": 0.5, "formation_energy_eV_per_atom": -1.056, "structure_is_from": "the Materials Project"}, {"formula": "SrTeO4", "space_group": "Pbcn", "share_of_atoms": 0.5, "formation_energy_eV_per_atom": -1.962, "structure_is_from": "the Materials Project"}], "energy_above_that_mixture_meV_per_atom": -26}, "measured": ["Measured at 295 K: a = 6.832 Å and c = 6.761 Å (Weil and Stöger, Acta Crystallographica E, 2007; COD 2213325). The relaxed volume is 1.3% larger. In the measured cell, the relaxed fractional coordinates put every atom within 0.02 Å of its measured place.", "Measured: volume 13.15 Å³/atom (295 K, diffraction)."], "notes_on_the_results": {"notes": ["Through its 12 O, Sr shares faces with 2 Sr and 4 Te, edges with 4 Te, and corners with 4 Te. Through its 6 O, Te1 shares edges with 4 Sr, and corners with 6 Te (Te–O–Te 120 to 136°). Through its 5 O, Te2 shares faces with 2 Sr, an edge with 1 Te, and corners with 2 Sr and 3 Te (Te–O–Te 120 to 136°).", "Another structure of this formula, one built by analogy with a form of CaTe₃O₈, in space group C2/c, is level with the crystal, and its volume is about 9% larger.", "The relaxed crystal is itself among the listed phases, one from the Materials Project, and the Materials Project or the COD lists a sample in its space group.", "No moments survive from a start with parallel spins.", "The band gap is indirect, from Z to R. The least direct gap lies at R."]}, "run_times": {"relaxation_and_ground_state": ["Our DFT code, r²SCAN single point, 3 runs (24 atoms): from 5 s (3×3×3 k-mesh) to 38 s (36 k-points, spin-polarised) on 4 vCPUs, summing to 67 s.", "Our DFT code, r²SCAN relaxation (24 atoms, 36 k-points, 7 steps): 39 s on 4 vCPUs (Intel Xeon Platinum 8259CL).", "Our DFT code, r²SCAN single point with band energies, 2 runs (24 atoms, 36 k-points): 16 s (bands at 19 k-points) and 17 s (bands at 47 k-points) on 4 vCPUs (Intel Xeon 6975P-C).", "Our DFT code, r²SCAN+SOC single point with band energies (24 atoms, 3×3×3 k-mesh, bands at 10 k-points): 86 s on 4 vCPUs (AMD EPYC 7R13).", "Together these used 15 vCPU-minutes."]}}